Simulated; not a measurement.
{"formula": "Mg16AgAl12", "space_group": "R3m", "property": "electric field gradients and quadrupole couplings", "method": {"name": "r²SCAN", "program": "dft", "known_error": "In our tests on 74 crystals, 83 quadrupole couplings of various elements lay typically 10% from the measured ones, and within 25% four times in five, though small ones can be far off."}, "notes": ["The gradients are for atoms at rest. Vzz is the tensor's principal value of largest size. A coupling is the size of eQVzz/h, for the isotope's tabulated quadrupole moment Q (Stone, IAEA, INDC(NDS)-0833, 2021). A site's number counts its element's sites in the structure's order."], "caution": "Some of these results are doubtful; see the notes after them.", "structure": {"cell": {"a": 14.631, "c": 9.17}, "sites": [["Mg", "3a", 0, 0, 0], ["Mg", "9b", 0.0976, 0.9024, 0.4955], ["Mg", "9b", 0.1164, 0.8836, 0.8897], ["Mg", "9b", 0.2003, 0.7997, 0.1199], ["Mg", "18c", 0.0408, 0.3603, 0.3656], ["Ag", "3a", 0, 0, 0.3046], ["Al", "9b", 0.208, 0.792, 0.6102], ["Al", "9b", 0.2706, 0.7294, 0.3761], ["Al", "18c", 0.0007, 0.1848, 0.1867]], "relaxed_in": "r²SCAN", "starting_structure": "a calculated one from the Alexandria database"}, "values": {"sites": {"Mg1": {"Vzz_1e21_V_per_m2": -0.41, "asymmetry": 0.0, "isotope": "25Mg", "quadrupole_coupling_size_MHz": 1.96, "highest_NQR_line_MHz": 0.587}, "Mg2": {"Vzz_1e21_V_per_m2": 0.17, "asymmetry": 0.65, "isotope": "25Mg", "quadrupole_coupling_size_MHz": 0.804, "highest_NQR_line_MHz": 0.225}, "Mg3": {"Vzz_1e21_V_per_m2": 0.15, "asymmetry": 0.01, "isotope": "25Mg", "quadrupole_coupling_size_MHz": 0.717, "highest_NQR_line_MHz": 0.215}, "Mg4": {"Vzz_1e21_V_per_m2": 0.67, "asymmetry": 0.25, "isotope": "25Mg", "quadrupole_coupling_size_MHz": 3.22, "highest_NQR_line_MHz": 0.953}, "Mg5": {"Vzz_1e21_V_per_m2": -0.48, "asymmetry": 0.64, "isotope": "25Mg", "quadrupole_coupling_size_MHz": 2.32, "highest_NQR_line_MHz": 0.651}, "Ag": {"Vzz_1e21_V_per_m2": 2.84, "asymmetry": 0.0}, "Al1": {"Vzz_1e21_V_per_m2": -0.16, "asymmetry": 0.88, "Vzz_axis": "at 22° to its shortest bond (to Al)", "isotope": "27Al", "quadrupole_coupling_size_MHz": 0.571, "highest_NQR_line_MHz": 0.154}, "Al2": {"Vzz_1e21_V_per_m2": -0.2, "asymmetry": 0.4, "Vzz_axis": "at 29° to its shortest bond (to Al)", "isotope": "27Al", "quadrupole_coupling_size_MHz": 0.72, "highest_NQR_line_MHz": 0.21}, "Al3": {"Vzz_1e21_V_per_m2": 0.44, "asymmetry": 0.45, "Vzz_axis": "at 71° to its shortest bond (to Al)", "isotope": "27Al", "quadrupole_coupling_size_MHz": 1.55, "highest_NQR_line_MHz": 0.449}}}, "ground_state": {"method": "r²SCAN", "program": "dft", "energy_above_hull_meV_per_atom": 18, "magnetic_order": "none"}, "notes_on_the_results": {"notes": ["At Al1, a coarser mesh of k-points changes the gradient by 9%.", "By Löwdin's projections, Al1's p orbital along the axis of Vzz holds 1.04 electrons, and the two across it 1.02 each on average; Al2's p orbital along the axis of Vzz holds 1.05 electrons, and the two across it 1.02 each on average; Al3's p orbital along the axis of Vzz holds 1.03 electrons, and the two across it 1.01 each on average. These counts move charge from anions to cations, so they compare only between sites with like neighbours, and to about 0.03 electron. In our tests an imbalance of under 0.2 electron followed the gradient poorly.", "At Mg1, Mg2, Mg3, Mg4, Mg5 and Ag, a coarser mesh of k-points may change the gradient by up to a quarter, or by 0.04 × 10²¹ V/m² where it is small.", "Where the asymmetry is near 1, Vzz's sign and axis say little.", "The remaining notes are on the crystal's structure and ground state.", "Another structure of this formula, one from the Materials Project in space group Cm, lies 12 meV per atom below the crystal."]}, "run_times": {"this_property": ["r²SCAN single point with electric field gradients, 2 runs (29 atoms): 18 s (5×5×5 k-mesh) and 29 s (6×6×6 k-mesh) on 16 vCPUs (Intel Xeon).", "r²SCAN single point (29 atoms, 6×6×6 k-mesh): 45 s on 16 vCPUs (Intel Xeon).", "Together these used 25 vCPU-minutes."]}}